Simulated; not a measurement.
{"formula": "CeRhAs", "space_group": "Pnma", "property": "formation and cohesive energy", "units": {"formation energy": "eV per atom", "cohesive energy": "eV per atom"}, "notes": ["The measured volume is a single paper's, mostly at room temperature, and other papers' can differ from it by 1 or 2%.", "These energies are for 0 K, without zero-point motion, and without spin–orbit coupling unless their method names it.", "The starting structure is a measured one from the Crystallography Open Database, with 12 atoms in the primitive cell.", "Each ground state has the lowest of a few collinear magnetic orders, which needn't be the real crystal's.", "A method without structure_from relaxed the crystal itself. Its time sums all of its runs on this crystal, with any search of magnetic orders. A method with structure_from starts from that ground state, whose runs its time leaves out, and so does one with relaxed_again_from, which then relaxes the crystal by its own method. Runs on elements and free atoms, which many crystals share, are mostly left out too. Machines differ, so like runs' times can differ severalfold. K-points are counted before symmetry."], "calculated": {"the local density approximation": [{"method": "LDA", "program": "our DFT code", "notes": ["Its PAW files were made for PBE, and in tests two programs' LDA formation energies typically differed by 0.01 eV per atom, and by 0.02 in oxides."], "values": {"formation energy": -1.104}, "volume_above_measured_percent": -5.4, "magnetic_order": "none", "vCPU_hours": 1.1, "longest_run": "Our DFT code, LDA single point (12 atoms, 160 k-points, spin-polarised, light settings): 2.2 min on 4 vCPUs (Intel Xeon)"}], "GGAs": [{"method": "AM05", "program": "VASP 6.6.1", "values": {"formation energy": -1.111}, "volume_above_measured_percent": -5.3, "magnetic_order": "none"}, {"method": "BLYP", "program": "our DFT code", "values": {"formation energy": -1.116}, "volume_above_measured_percent": 9.8, "magnetic_order": "none", "vCPU_hours": 3.1, "longest_run": "Our DFT code, BLYP single point (12 atoms, 128 k-points, spin-polarised, light settings): 10 min on 4 vCPUs (Intel Xeon)"}, {"method": "PBE", "program": "our DFT code", "values": {"formation energy": -1.132}, "volume_above_measured_percent": 1.8, "magnetic_order": "none", "vCPU_hours": 2.9, "longest_run": "Our DFT code, PBE single point (12 atoms, 128 k-points, spin-polarised, light settings): 7.2 min on 4 vCPUs (Intel Xeon)"}, {"method": "PBEsol", "program": "our DFT code", "values": {"formation energy": -1.115}, "volume_above_measured_percent": -3.5, "magnetic_order": "none", "vCPU_hours": 1.1, "longest_run": "Our DFT code, PBEsol single point (12 atoms, 144 k-points, spin-polarised, light settings): 2.2 min on 4 vCPUs (Intel Xeon)"}, {"method": "revPBE", "program": "our DFT code", "values": {"formation energy": -1.114}, "volume_above_measured_percent": 3.7, "magnetic_order": "none", "vCPU_hours": 3.2, "longest_run": "Our DFT code, revPBE single point (12 atoms, 128 k-points, spin-polarised, light settings): 7.6 min on 4 vCPUs (Intel Xeon)"}, {"method": "RPBE", "program": "our DFT code", "values": {"formation energy": -1.11}, "volume_above_measured_percent": 4.4, "magnetic_order": "none", "vCPU_hours": 2.8, "longest_run": "Our DFT code, RPBE single point (12 atoms, 128 k-points, spin-polarised, light settings): 4.7 min on 4 vCPUs (AMD EPYC)"}], "GGAs with dispersion forces": [{"method": "optB86b-vdW", "program": "VASP 6.6.1", "values": {"formation energy": -1.124}, "volume_above_measured_percent": -0.8, "magnetic_order": "none"}, {"method": "optB88-vdW", "program": "VASP 6.6.1", "values": {"formation energy": -1.137}, "volume_above_measured_percent": 2.1, "magnetic_order": "none"}, {"method": "PBE+D3", "program": "our DFT code", "values": {"formation energy": -1.129}, "volume_above_measured_percent": -4.6, "magnetic_order": "none", "vCPU_hours": 3.1, "longest_run": "Our DFT code, PBE+D3 single point (12 atoms, 144 k-points, spin-polarised, light settings): 5.7 min on 4 vCPUs (Intel Xeon)"}, {"method": "rev-vdW-DF2", "program": "VASP 6.6.1", "values": {"formation energy": -1.121}, "volume_above_measured_percent": -0.3, "magnetic_order": "none"}, {"method": "revPBE+D3", "program": "our DFT code", "values": {"formation energy": -1.128}, "volume_above_measured_percent": -6.6, "magnetic_order": "none", "vCPU_hours": 2.9, "longest_run": "Our DFT code, revPBE+D3 single point (12 atoms, 144 k-points, spin-polarised, light settings): 6.5 min on 4 vCPUs (Intel Xeon)"}, {"method": "rVV10", "program": "VASP 6.6.1", "values": {"formation energy": -1.078}, "volume_above_measured_percent": 4.9, "magnetic_order": "none"}, {"method": "vdW-DF-cx", "program": "VASP 6.6.1", "values": {"formation energy": -1.117}, "volume_above_measured_percent": -2.9, "magnetic_order": "none"}, {"method": "vdW-DF2", "program": "VASP 6.6.1", "values": {"formation energy": -1.085}, "volume_above_measured_percent": 14.2, "magnetic_order": "antiferromagnetic", "notes_on_the_results": {"notes": ["Its relaxed structure has space group Cmcm."]}}, {"method": "vdW-DF3-opt2", "program": "VASP 6.6.1", "values": {"formation energy": -1.119}, "volume_above_measured_percent": -0.8, "magnetic_order": "none"}], "meta-GGAs": [{"method": "MS2", "program": "VASP 6.6.1", "values": {"formation energy": -1.127}, "volume_above_measured_percent": -5.2, "magnetic_order": "none"}, {"method": "OFR2", "program": "VASP 6.6.1", "notes": ["In our tests this functional took one or more elements, which it isn't run on, to energies that seem too low by over 0.1 eV per atom. A compound could do the same."], "values": {"formation energy": -1.176}, "volume_above_measured_percent": -1.1, "magnetic_order": "none"}, {"method": "revTPSS", "program": "VASP 6.6.1", "notes": ["In our tests this functional took one or more elements, which it isn't run on, to energies that seem too low by over 0.1 eV per atom. A compound could do the same."], "values": {"formation energy": -1.126}, "volume_above_measured_percent": -4.6, "magnetic_order": "none"}, {"method": "r²SCAN", "program": "our DFT code", "values": {"formation energy": -1.254, "cohesive energy": 5.35}, "volume_above_measured_percent": 1.7, "magnetic_order": "antiferromagnetic", "vCPU_hours": 23, "longest_run": "Our DFT code, r²SCAN relaxation (24 atoms, 192 k-points, spin-polarised, 9 steps): 19 min on 16 vCPUs (AMD EPYC)", "notes_on_the_results": {"notes": ["Its formation energy is from fcc Ce (space group Fm-3m), fcc Rh (space group Fm-3m) and black As (space group Cmce, not its usual form)."]}}, {"method": "r²SCAN+D3", "program": "our DFT code", "values": {"formation energy": -1.255}, "volume_above_measured_percent": -0.5, "magnetic_order": "antiferromagnetic", "vCPU_hours": 20, "longest_run": "Our DFT code, r²SCAN+D3 single point (12 atoms, 144 k-points, spin-polarised, light settings): 8.5 min on 4 vCPUs (Intel Xeon)"}, {"method": "r²SCAN+D4", "program": "our DFT code", "values": {"formation energy": -1.252}, "volume_above_measured_percent": 0.3, "magnetic_order": "antiferromagnetic", "vCPU_hours": 24, "longest_run": "Our DFT code, r²SCAN+D4 relaxation (24 atoms, 192 k-points, spin-polarised, 8 steps): 25 min on 16 vCPUs (Intel Xeon)"}, {"method": "r²SCAN+rVV10", "program": "our DFT code", "values": {"formation energy": -1.243, "cohesive energy": 5.65}, "volume_above_measured_percent": -0.1, "magnetic_order": "antiferromagnetic", "vCPU_hours": 22, "longest_run": "Our DFT code, r²SCAN+rVV10 relaxation (24 atoms, 192 k-points, spin-polarised, 6 steps): 9.2 min on 16 vCPUs (AMD EPYC)"}], "hybrid functionals": [{"method": "B3LYP", "program": "our DFT code", "notes": ["Elemental Ce has several states of the f electrons in B3LYP, and we haven't checked that the lowest is found. So a formation energy is less sure than usual."], "values": {"formation energy": -1.308}, "volume_above_measured_percent": 12.3, "magnetic_order": "ferrimagnetic", "vCPU_hours": 422, "longest_run": "Our DFT code, B3LYP relaxation (24 atoms, 3×3×3 k-mesh, spin-polarised, 9 steps): 5.9 h on 32 vCPUs (AMD EPYC)", "notes_on_the_results": {"notes": ["Its relaxed structure has space group Cmcm, to within 0.1 Å.", "Its formation energy is from double hcp Ce (space group P6_3/mmc, ferromagnetic in the lowest state that our search found in B3LYP; B3LYP puts this form 18 meV per atom lower than fcc Ce), fcc Rh (space group Fm-3m) and grey As (space group R-3m)."]}}, {"method": "HSE06", "program": "our DFT code", "notes": ["Elemental Ce has several states of the f electrons in HSE06, and we haven't checked that the lowest is found. So a formation energy is less sure than usual."], "values": {"formation energy": -1.341}, "volume_above_measured_percent": 7.0, "magnetic_order": "ferrimagnetic", "vCPU_hours": 433, "longest_run": "Our DFT code, HSE06 relaxation (24 atoms, 3×3×3 k-mesh, spin-polarised, 11 steps): 9.0 h on 32 vCPUs (AMD EPYC)", "notes_on_the_results": {"notes": ["Its relaxed structure has space group P6_3/mmc.", "Its formation energy is from distorted fcc Ce (space group I4/mmm, ferromagnetic in the lowest state that our search found in HSE06), fcc Rh (space group Fm-3m) and grey As (space group R-3m)."]}}, {"method": "HSE06+D3", "program": "our DFT code", "notes": ["Elemental Ce has several states of the f electrons in HSE06+D3, and we haven't checked that the lowest is found. So a formation energy is less sure than usual."], "values": {"formation energy": -1.381}, "volume_above_measured_percent": 0.9, "vCPU_hours": 259, "longest_run": "Our DFT code, HSE06+D3 relaxation (24 atoms, 3×3×3 k-mesh, spin-polarised, 18 steps): 6.4 h on 32 vCPUs (AMD EPYC)", "notes_on_the_results": {"notes": ["Its relaxed structure has space group P6_3/mmc, to within 0.1 Å.", "Its formation energy is from distorted fcc Ce (space group I4/mmm, ferromagnetic in the lowest state that our search found in HSE06+D3), fcc Rh (space group Fm-3m) and grey As (space group R-3m)."]}}, {"method": "HSEsol", "program": "our DFT code", "notes": ["Elemental Ce has several states of the f electrons in HSEsol, and we haven't checked that the lowest is found. So a formation energy is less sure than usual."], "values": {"formation energy": -1.354}, "volume_above_measured_percent": 3.5, "vCPU_hours": 434, "longest_run": "Our DFT code, HSEsol relaxation (24 atoms, 3×3×3 k-mesh, spin-polarised, 13 steps): 8.5 h on 32 vCPUs (Intel Xeon)", "notes_on_the_results": {"notes": ["Its relaxed structure has space group P6_3/mmc, to within 0.1 Å.", "Its formation energy is from fcc Ce (space group Fm-3m, ferromagnetic in the lowest state that our search found in HSEsol), fcc Rh (space group Fm-3m) and black As (space group Cmce; HSEsol puts this form 19 meV per atom lower than grey As)."]}}, {"method": "PBE0", "program": "our DFT code", "notes": ["Elemental Ce has several states of the f electrons in PBE0, and we haven't checked that the lowest is found. So a formation energy is less sure than usual."], "values": {"formation energy": -1.364}, "volume_above_measured_percent": 7.0, "magnetic_order": "ferrimagnetic", "vCPU_hours": 430, "longest_run": "Our DFT code, PBE0 relaxation (24 atoms, 3×3×3 k-mesh, spin-polarised, 11 steps): 5.4 h on 32 vCPUs (AMD EPYC)", "notes_on_the_results": {"notes": ["Its relaxed structure has space group Cmcm.", "Its formation energy is from double hcp Ce (space group P6_3/mmc, ferromagnetic in the lowest state that our search found in PBE0; PBE0 puts this form 16 meV per atom lower than fcc Ce), fcc Rh (space group Fm-3m) and grey As (space group R-3m)."]}}, {"method": "r²SCANh", "program": "our DFT code", "notes": ["Elemental Ce has several states of the f electrons in r²SCANh, and we haven't checked that the lowest is found. So a formation energy is less sure than usual."], "values": {"formation energy": -1.353}, "volume_above_measured_percent": 6.1, "vCPU_hours": 411, "longest_run": "Our DFT code, r²SCANh relaxation (24 atoms, 3×3×3 k-mesh, spin-polarised, 13 steps): 9.5 h on 32 vCPUs (Intel Xeon)", "notes_on_the_results": {"notes": ["Its relaxed structure has space group Cmcm.", "Its formation energy is from double hcp Ce (space group P6_3/mmc, ferrimagnetic in the lowest state that our search found in r²SCANh; r²SCANh puts this form 228 meV per atom lower than fcc Ce), fcc Rh (space group Fm-3m) and grey As (space group R-3m)."]}}]}, "without_a_value": [{"methods": ["BEEF-vdW in VASP", "LAK in VASP"], "why": "It gave no result. The electrons settled in another state when the bands were calculated."}, {"methods": ["r²SCAN0 in our DFT code"], "why": "It gave no result. It was stopped before it finished."}]}